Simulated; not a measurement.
{"formula": "KSb", "space_group": "P2_1/c", "property": "point defect", "of": {"defect": "Sb vacancy", "site": ["Sb", "4e", 0.3207, 0.5995, 0.2869]}, "method": {"name": "HSE06 supercell at one k-point, with the atoms held where r²SCAN+rVV10 left them after a search in PBEsol, and corrected for its size", "program": "VASP 6.6.1, with our DFT code for the band gap and the permittivities, and pydefect 0.10.1 for the correction"}, "notes": ["Charges from +3 to −1 were calculated, in a supercell of 48 atoms whose images lie 10.0 Å apart. There, at one mean-value k-point, away from Γ, VASP relaxed 16 defect structures with PBEsol, and then, with r²SCAN+rVV10, the best at each charge that the defect held. A relaxation stops, often at its first step in the second functional, once it is predicted to gain under 4 meV more in the first or 8 meV in the second, and that gain is counted. One that runs out of steps may have up to 50 meV left. The size correction (after Kumagai and Oba) uses a static permittivity of 8.4 to 12.5 by axis. Of two sites it is on the one that is lowest at a charge of +1, by 0.00 eV in PBEsol. Its other charges were started only there, and on another site its levels may differ.", "Only the nearest neighbours are listed, so longer bonds may be left out.", "The remaining notes are on the crystal's structure and ground state.", "Without spin–orbit coupling, a narrow gap in r²SCAN+rVV10 of a compound of Sb, Te, Hg or Tl can be too wide as well as too narrow."], "caution": "The crystal's structure or ground state is in some doubt; see the notes after the results.", "values": {"host_band_gap_eV": 1.23, "stable_charges": [1, -1], "transition_levels": [{"charges": "+1/-1", "above_valence_band_eV": 0.87, "below_conduction_band_eV": 0.36}]}, "structure": {"cell": {"a": 7.149, "b": 6.932, "c": 13.352, "beta": 115.02}, "sites": [["K", "4e", 0.2205, 0.0992, 0.3313], ["K", "4e", 0.2403, 0.6675, 0.5325], ["Sb", "4e", 0.3175, 0.1677, 0.6217], ["Sb", "4e", 0.3207, 0.5995, 0.2869]], "relaxed_in": "r²SCAN+rVV10", "starting_structure": "a measured one from the Crystallography Open Database"}, "ground_state": {"method": "r²SCAN+rVV10", "program": "our DFT code", "energy_above_hull_meV_per_atom": 0, "magnetic_order": "none"}, "notes_on_the_results": {"notes": ["VASP then ran HSE06 on three of the defect's structures and on the perfect cell, with the atoms held. Those are the states that were stable in r²SCAN or might become so, and the hybrid hasn't tested any other charge. The valence-band top is the perfect cell's highest level, moved by r²SCAN's step from its k-point to the true top, and the gap of 1.2 eV is HSE06's by our DFT code. These values leave out spin–orbit coupling, which narrows the ground state's gap by 0.03 eV.", "As the Fermi level rises through the gap, the defect's charge goes from +1 to −1. (+1/−1) lies 0.87 eV above the valence-band top and 0.36 eV below the conduction-band bottom. It takes more than one electron at once (negative U), and there the charge 0 lies 0.12 eV higher.", "Counting from the valence-band top, the study from r²SCAN+rVV10's energies, in the same gap, has (+1/−1) at 0.75 eV.", "At a charge of +1, one Sb atom nearby moves 1.1 Å, to lie between two empty sites, and then has 2 Sb at 2.88 to 2.92 Å and 2 K at 3.49 Å, while one other Sb atom moves 1.0 Å towards the site. At a charge of −1, its 2 nearest Sb (at first 2.86 Å away) move about 0.1 Å outwards.", "The remaining notes are on the crystal's structure and ground state.", "Learned potentials relaxed some other structures of this formula and put them higher, and DFT didn't calculate them, so one may still be lower."], "on_the_method": {"known_error": "This sort of defect wasn't checked systematically, but donors' levels deeper than 0.1 eV were 0.3 eV from measured ones on average, and anion vacancies' 0.5 eV."}}, "run_times": {"this_property": ["Our DFT code, r²SCAN single point (16 atoms, 18 k-points): 23 s on 4 vCPUs (Intel Xeon).", "Our DFT code, r²SCAN single point (16 atoms, 72 k-points): 11 s on 16 vCPUs (AMD EPYC).", "Our DFT code, r²SCAN single point with band energies, 3 runs (16 atoms, 48 k-points): from 7 s (bands at 33 k-points) to 18 s (bands at 91 k-points) on 16 vCPUs (AMD EPYC), summing to 34 s.", "Our DFT code, HSE06 single point with band energies (16 atoms, 24 k-points, bands at 4 k-points): 3.6 min on 32 vCPUs (AMD EPYC).", "Our DFT code, r²SCAN single point with band energies (16 atoms, 36 k-points, bands at 4 k-points): 18 s on 4 vCPUs (AMD EPYC).", "Our DFT code, r²SCAN DFPT Γ-point phonons, permittivity and Born charges with their ground state (16 atoms, 48 k-points, further k-points of its own for the field's response): 3.0 min on 16 vCPUs (AMD EPYC).", "pydefect, finite-size charge corrections, 17 runs: 2 to 4 s each on 4 vCPUs, summing to 41 s.", "Its runs, timed or not, include those on the perfect crystal, and the semilocal search for the defect's structures."]}}